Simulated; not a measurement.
{"formula": "BaCa(CO3)2", "space_group": "P2_1/m", "property": "point defect", "of": {"defect": "interstitial Ba"}, "method": {"name": "r²SCAN supercell at one k-point, searched from several starting structures in PBEsol, corrected for its size, and set against HSE06's band edges", "program": "VASP 6.6.1, with our DFT code for the band edges and the permittivity, and pydefect 0.10.1 for the correction", "known_error": "This sort of defect wasn't checked systematically, but donors' levels deeper than 0.1 eV were 0.4 eV from measured ones on average, and anion vacancies' 0.6 eV; formation energies were 0.5 eV off for Schottky and Frenkel pairs, nearly all in halides, and a like calculation of neutral oxygen vacancies was 0.8 eV off."}, "notes": ["Charges from +2 to −4 were calculated, in a supercell of 80 atoms whose images lie 10.3 Å apart. There, at one mean-value k-point, away from Γ, VASP relaxed 15 defect structures with PBEsol, and then, with r²SCAN, the best at each charge that the defect held. A relaxation stops, often at its first step in the second functional, once it is predicted to gain under 4 meV more in the first or 8 meV in the second, and that gain is counted. One that runs out of steps may have up to 50 meV left. The size correction (after Kumagai and Oba) uses a static permittivity of 7.4 to 9.6 by axis.", "Only its likeliest places were calculated, so a lower one may have been missed. Only the nearest neighbours are listed, so longer bonds may be left out.", "The remaining notes are on the crystal's structure and ground state.", "The gap in r²SCAN is typically 20 to 30% too narrow, by our tests."], "caution": "Some of these results are doubtful; see the notes after them.", "values": {"stable_charges": null, "transition_levels": null, "formation_energy_with_fermi_level_at_valence_band_top_eV": null, "formation_energy_with_fermi_level_in_mid_gap_eV": null}, "structure": {"cell": {"a": 6.541, "b": 5.249, "c": 8.094, "beta": 106.21}, "sites": [["Ba", "2e", 0.2102, 0.25, 0.3518], ["Ca", "2e", 0.3038, 0.25, 0.8767], ["C", "2e", 0.7478, 0.25, 0.399], ["C", "2e", 0.7531, 0.25, 0.8854], ["O", "2e", 0.64, 0.25, 0.5085], ["O", "2e", 0.9374, 0.25, 0.8638], ["O", "4f", 0.1923, 0.5382, 0.6538], ["O", "4f", 0.3475, 0.5394, 0.1064]], "relaxed_in": "r²SCAN", "starting_structure": "a measured one from the Crystallography Open Database"}, "ground_state": {"method": "r²SCAN", "program": "our DFT code", "energy_above_hull_meV_per_atom": 0, "magnetic_order": "none"}, "notes_on_the_results": {"notes": ["The band edges are HSE06's, by our DFT code, 6.7 eV apart. Aligned by the mean electrostatic potential, HSE06's valence-band top lies 0.87 eV below r²SCAN's, and its conduction-band bottom 0.47 eV above r²SCAN's, whose gap is 5.38 eV with the supercell's settings. Unless it is said below, a deep level stays put while those edges move, so its depth changes by that edge's shift.", "The defect's levels aren't settled, since at a charge of 0 and −3 the whole cell rearranged. Started from the same rearrangement, the perfect supercell gains nothing that matters in PBEsol, so the rearrangement is the defect's own, and reaches too far for this cell.", "The study goes on without counting those runs of the defect, so none of the numbers below is settled. As the Fermi level rises through the gap, the defect's charge goes from +2 to +1, then −1, then −2, then −4. (+2/+1) lies 3.91 eV above the valence-band top and 2.81 eV below the conduction-band bottom. (+1/−1) lies 5.21 eV above the valence-band top and 1.52 eV below the conduction-band bottom. It takes more than one electron at once (negative U), and there the charge 0 lies 0.54 eV higher. (−1/−2) lies 5.65 eV above the valence-band top and 1.07 eV below the conduction-band bottom. (−2/−4) lies 5.90 eV above the valence-band top and 0.83 eV below the conduction-band bottom. It takes more than one electron at once (negative U), and there the charge −3 lies 0.61 eV higher.", "At a charge of +2, it has 9 O at 2.60 to 2.97 Å and 4 C at 2.61 to 3.10 Å, and one Ba atom has moved 1.4 Å away from it. At a charge of +1, with one unpaired electron and 57% of the atoms' spin on one C, it has 9 O at 2.53 to 2.75 Å and 1 C at 2.61 Å, and one Ba atom has moved 1.1 Å away from it. At a charge of −1, with one unpaired electron and 48% of the atoms' spin on one C, it has 4 C at 2.45 to 3.14 Å, 8 O at 2.59 to 2.98 Å, 1 Ba at 3.12 Å and 3 Ca at 3.32 to 3.41 Å, and one Ba atom has moved 1.5 Å away from it. At a charge of −2, it has 4 C at 2.45 to 3.21 Å, 7 O at 2.61 to 2.81 Å, 1 Ba at 3.05 Å and 3 Ca at 3.31 to 3.38 Å, and one Ba atom has moved 1.5 Å away from it. At a charge of −4, it has 4 C at 2.44 to 3.19 Å, 7 O at 2.60 to 2.79 Å, 1 Ba at 3.09 Å and 2 Ca at 3.31 to 3.43 Å, and one Ba atom has moved 1.5 Å away from it.", "Formation energy, not settled: 5.69 eV with the Fermi level in mid-gap (−1.04 eV at the valence-band top and 3.85 eV at the conduction-band bottom), under the conditions of growth that favour the defect most, with a chemical potential, counted from the element at 0 K, of −3.62 eV for Ba, in equilibrium with elemental C, solid BaCO₃ from the Materials Project and solid CaO from the Materials Project. Under the conditions that favour it least, it costs 3.47 eV more. Where the energy is below zero, the defect would form until it had moved the Fermi level.", "At a charge of +1 the defect can capture a hole from the valence-band top, which frees 3.91 eV. Its luminescence isn't settled, since its levels aren't, so these numbers are only for information. The atoms then move, by 5.0 amu^½ Å in mass-weighted distance, and give 2.35 eV to phonons, so the emission peaks at 1.56 eV. Of that relaxation, 0.43 eV is the correction for the cell's size, mostly for the ions' polarisation beyond it. The motion and its forces are only those within the cell. By the forces that set off that motion, the phonons' mean energy is 93 meV, and so the Huang–Rhys factor is 25. That makes the band 1.10 eV wide at half its height in the cold, and 1.13 eV at 300 K. The two states' parabolas cross 0.26 eV up, which is the classical barrier to capture without light. Any error in HSE06's gap passes into these energies.", "At a charge of +2, 0 and −3 at least one starting structure didn't settle, or rearranged the whole cell, and is left out. At a charge of −1 or −2 or −4 the defect has more electrons than its kind usually holds. The extra electrons may be trapped on the host's atoms beside it, and no run shows whether they would be lower if trapped far away.", "These further numbers aren't settled. States at a charge of 0 and −3 aren't counted, since the whole cell rearranged. If they are counted, then by r²SCAN's own states, at +2, +1, 0, −1, −2, −3 and −4, (+1/−3) lies 1.67 eV below the conduction-band bottom, and the uncounted state at a charge of 0 misses being stable by 0.56 eV."]}, "run_times": {"this_property": ["Our DFT code, r²SCAN single point (20 atoms, 36 k-points): 9 s on 4 vCPUs (AMD EPYC).", "Our DFT code, HSE06 single point with band energies (20 atoms, 24 k-points, bands at 2 k-points): 53 s on 16 vCPUs (AMD EPYC).", "Our DFT code, r²SCAN single point with band energies (20 atoms, 72 k-points, bands at 4 k-points): 15 s on 4 vCPUs (AMD EPYC).", "Our DFT code, r²SCAN DFPT Γ-point phonons, permittivity and Born charges with their ground state (20 atoms, 36 k-points, further k-points of its own for the field's response): 36 s on 16 vCPUs (AMD EPYC).", "pydefect, finite-size charge corrections, 25 runs: 2 to 3 s each on 4 vCPUs, summing to 52 s.", "Its runs, timed or not, include those on the perfect crystal, and any on an element, but not those behind its hull of competing phases."]}}